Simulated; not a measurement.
{"formula": "CuCr5Se8", "space_group": "F-43m", "property": "band gap", "method": {"name": "HSE06, without phonons or spin–orbit coupling", "program": "dft", "known_error": "In our tests HSE06 and r²SCAN disagreed on which magnets are half-metals, as on Co₂MnSi and Co₂FeSi, and we have no test of one spin's gap against measurement."}, "notes": ["HSE06 exaggerates a metal's splitting of the spins, and can make a half-metal of one that really has no such gap, or no moments.", "The calculation keeps the crystal's symmetry, so it could miss a gap that needs orbitals or charges to order, or atoms to pair.", "The remaining notes are on the crystal's structure and ground state.", "Without a U, r²SCAN can turn an insulating sulfide or selenide with moments into a metal, as r²SCAN did GaV₄S₈ in our tests, though most such metals had no gap in HSE06 either.", "r²SCAN can give a metal moments that are too large, or that the real one lacks, and can choose the wrong order.", "r²SCAN's large moments on Cr made several metals' volumes over 5% too large in our tests."], "caution": "The crystal's structure or ground state is in some doubt; see the notes after the results.", "values": {"band_gap_eV": 0.0, "gap_of_one_spin_eV": 2.37}, "structure": {"cell": {"a": 10.489}, "sites": [["Cu", "4a", 0, 0, 0], ["Cr", "4c", 0.25, 0.25, 0.25], ["Cr", "16e", 0.6275, 0.6275, 0.6275], ["Se", "16e", 0.3842, 0.3842, 0.3842], ["Se", "16e", 0.8676, 0.8676, 0.8676]], "relaxed_in": "r²SCAN", "starting_structure": "a calculated one, made by putting other elements into a structure from the Materials Project or the Crystallography Open Database and relaxing it with the learned potential PET-OMat"}, "ground_state": {"method": "r²SCAN", "program": "dft", "energy_above_hull_meV_per_atom": 17, "band_gap_eV": 0.0, "magnetic_order": "ferromagnetic"}, "notes_on_the_results": {"notes": ["It is a half-metal in HSE06: the minority spin has a gap of 2.37 eV, with the Fermi level about 0.4 eV above the gap's lower edge.", "In r²SCAN it is a half-metal too.", "The remaining notes are on the crystal's structure and ground state.", "The Cr ions lie on a symmetry axis and, by a rough count from the net moment, may have their d level partly filled, and no run started from a Jahn–Teller distortion that alternates from ion to ion. So r²SCAN could have missed a gap that needs such a distortion, or an order of the orbitals or charges."]}, "run_times": {"this_property": ["HSE06 single point with band energies (14 atoms, 4×4×4 k-mesh, bands at 1 k-point, spin-polarised): 3.0 min on 16 vCPUs (AMD EPYC).", "HSE06 single point with band energies (14 atoms, 4×4×4 k-mesh, bands at 1 k-point, spin-polarised): 2.1 min on 32 vCPUs (AMD EPYC).", "PBEsol+U single point, 6 runs (14 atoms, 2×2×2 k-mesh, spin-polarised): 7 to 21 s each on 4 vCPUs (AMD EPYC), summing to 84 s.", "PBEsol+U search for the lowest filling of the orbitals (14 atoms, 2×2×2 k-mesh, spin-polarised, light settings): 13 s on 4 vCPUs (AMD EPYC).", "Together these used 2.0 vCPU-hours."]}}